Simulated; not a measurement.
{"formula": "Tl3ZnBr5", "space_group": "I4/mcm", "property": "relaxed structure and formation energy", "method": {"name": "r²SCAN+rVV10", "program": "our DFT code"}, "notes": ["A learned potential took the relaxation's first steps, and DFT finished it. No distortion of lower symmetry was looked for, except any that an order of spins or orbitals brings, so the crystal may be unstable against one.", "The values with spin–orbit coupling rest on a further run, with no atom moved. All the others leave it out. In our tests on six compounds, our DFT code and VASP differed by 0.01 eV per atom on average in the coupling's effect on the formation energy.", "The hull is built from a list of measured and predicted phases of these elements, in the same method. Most of those were relaxed by a learned potential and then loosely by DFT, which in a few left the potential's cell as it was.", "Without spin–orbit coupling, which lowers free atoms of Tl, Pb, Bi and Po, the cohesive energy is too high.", "A label such as Tl1 counts that element's sites, in the structure's order.", "The formation energy is relative to hcp Tl, hcp Zn and solid Br₂.", "Our list of phases has no other structure of this formula, so none was compared.", "Without spin–orbit coupling, the gap in r²SCAN+rVV10 of a halide of Tl or Pb is typically about 10% too narrow.", "With spin–orbit coupling a gap in r²SCAN+rVV10 is usually too narrow, so it needn't be nearer the real one than the gap without."], "structure": {"cell": {"a": 8.547, "c": 15.132}, "sites": [["Tl", "4a", 0, 0, 0.25], ["Tl", "8h", 0.151, 0.651, 0], ["Zn", "4b", 0, 0.5, 0.25], ["Br", "4c", 0, 0, 0], ["Br", "16l", 0.1572, 0.6572, 0.3472]], "relaxed_in": "r²SCAN+rVV10", "before_relaxation": {"source": "a calculated one from the Alexandria database", "space_group": "I4/mcm", "cell": {"a": 8.859, "c": 15.391}, "sites": [["Tl", "4a", 0, 0, 0.25], ["Tl", "8h", 0.1577, 0.6577, 0], ["Zn", "4b", 0, 0.5, 0.25], ["Br", "4c", 0, 0, 0], ["Br", "16l", 0.1532, 0.6532, 0.347]]}}, "values": {"formation_energy_eV_per_atom": -0.993, "energy_above_hull_meV_per_atom": 0, "cohesive_energy_eV_per_atom": 2.79, "band_gap_eV": 3.23, "gap_is_direct": true, "least_direct_gap_eV": 3.23, "density_g_per_cm3": 6.48, "volume_Å3_per_atom": 30.7, "magnetic_order": "none", "formation_energy_with_spin_orbit_eV_per_atom": -0.933, "band_gap_with_spin_orbit_eV": 2.9, "least_direct_gap_with_spin_orbit_eV": 2.91, "dimensions_of_bonding": 3, "is_polar": false, "nearest_neighbours_Å": {"Zn–Br": 2.4, "Tl–Br": 3.25}, "neighbours": {"Tl1": "10 Br (8 at 3.54 and 2 at 3.78 Å)", "Tl2": "8 Br (2 at 3.25, 2 at 3.27 and 4 at 3.51 Å) and 1 Tl at 3.65 Å", "Zn": "4 Br at 2.40 Å [ZnBr₄ tetrahedron, angles 105 to 112°]", "Br1": "6 Tl (4 at 3.25 and 2 at 3.78 Å)", "Br2": "1 Zn at 2.40 Å and 5 Tl (1 at 3.27, 2 at 3.51 and 2 at 3.54 Å)"}, "lowest_mixture_of_other_formulas": [{"formula": "Tl2ZnBr4", "space_group": "P2_1/m", "share_of_atoms": 0.778, "formation_energy_eV_per_atom": -0.998, "structure_is_by_analogy": true}, {"formula": "TlBr", "space_group": "Pm-3m", "share_of_atoms": 0.222, "formation_energy_eV_per_atom": -0.954, "structure_is_from": "the Materials Project"}], "energy_above_that_mixture_meV_per_atom": -5}, "notes_on_the_results": {"notes": ["Through its 10 Br, Tl1 shares faces with 8 Tl, edges with 4 Tl and 4 Zn, and corners with 10 Tl. Through its 8 Br, Tl2 shares faces with 9 Tl, edges with 2 Zn, and corners with 6 Tl and 2 Zn. Through its 4 Br, Zn shares edges with 8 Tl, and corners with 4 Tl.", "The relaxed crystal is itself among the listed phases, one from Alexandria.", "No moments survive from a start with parallel spins.", "The band gap is direct, at the zone-boundary point k = (0, 0, 1). The valence bands are as high at Γ, to within 0.01 eV. Here k is in the reciprocal axes of the conventional cell."], "on_the_method": {"known_error": "On compounds with a large volume per atom in our tests, it missed measured formation enthalpies by 0.06 eV per atom and volumes by 1.7% on average. Its competing phases and elements may have used any of our builds. Put on one zero, their energies agreed within 0.13 meV per atom in nine of ten, but about one magnetic run in fifty ended in another state."}}, "run_times": {"relaxation_and_ground_state": ["The learned potential PET-MAD, first guess at the structure, which DFT may not use (18 atoms): 11 s on 4 vCPUs (AMD EPYC).", "Our DFT code, r²SCAN+rVV10 single point, 2 runs (18 atoms, 16 k-points): 14 s and 32 s (spin-polarised) on 4 vCPUs (Intel Xeon).", "Our DFT code, r²SCAN+rVV10 relaxation, 2 runs (18 atoms): 7 s (16 k-points, 6 steps) and 7 s (75 k-points, 2 steps) on 16 vCPUs (AMD EPYC).", "Our DFT code, r²SCAN+rVV10 single point with band energies, 2 runs (18 atoms, 16 k-points): 11 s (bands at 17 k-points) and 14 s (bands at 38 k-points) on 16 vCPUs (Intel Xeon).", "Our DFT code, r²SCAN+rVV10 single point with band energies (18 atoms, 16 k-points, bands at 6 k-points): 20 s on 4 vCPUs (Intel Xeon).", "Our DFT code, r²SCAN+rVV10+SOC single point with band energies, 2 runs (18 atoms, 16 k-points): 21 s (bands at 9 k-points) and 85 s (with a search for the band edges over many further k-points) on 16 vCPUs (Intel Xeon).", "Together these used 44 vCPU-minutes."]}}